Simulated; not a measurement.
{"property": "binding energies and charge levels of a defect pair", "host": "rutile GeO₂", "formula": "GeO2", "space_group": "P4_2/mnm", "defect": "F on a site of O next to Sb on a site of Ge", "symbol": "F_O–Sb_Ge", "method": "The defects' values and the gaps are calculated by DFT, and not measured. The main ones are the hybrid HSE06's, with PBE0's and r²SCAN's beside them where those were obtained. The program is the DFT code, a plane-wave PAW code, at 420 eV, with one mean-value k-point in each supercell. In every functional the cell is held at r²SCAN's lattice, and the host's sites and the distances between them are r²SCAN's. At each charge r²SCAN relaxed many starts in the small cell (sites, bonds made or broken, spins and random moves), and the best of those in the main cell. HSE06 then relaxed the best few at the charges that might be stable, with further starts where a carrier might settle on one atom. PBE0, whose gap is wider, relaxed HSE06's lowest states again. Charged cells have Kumagai and Oba's correction (Phys. Rev. B 89, 195205), by our own code, with the static permittivity. Band edges are the perfect crystal's in the same functional, a hybrid's from a coarse mesh plus r²SCAN's change to a fine one, and they aren't shifted to the measured gap. As a check of the size, r²SCAN's lowest structures were relaxed again in the large cell. There is no spin–orbit coupling, dispersion term or vibrational energy. Each run's spin is collinear and fixed. Open shells with no net spin were tried only on dangling bonds in a covalent crystal, or where some moments had turned over by themselves. Holes on separate anions were mostly tried only with parallel spins, so their net spin is undecided.", "known_error": "Against 60 measured levels of pairs, most of them in Si and none a deep one in an oxide, this method's HSE06 missed by 0.09 eV on average and by at most 0.42, so close levels or spins may be in the wrong order, and 14 of the 60 came out metastable or at or beyond a band's edge. Against 18 measured binding energies HSE06 missed by 0.21 eV on average and by at most 0.74, nearly always binding too strongly. Other functionals' values weren't checked against measurements. Levels in wide-gap oxides and nitrides are probably less sure, since they move with the share of exact exchange. The large cell moved about 95% of r²SCAN's levels and bindings by 0.09 eV or less, though it tends to move a layered host's further. Searching 61 defects again, with three times the random moves, found a lower state in HSE06 for 5 of them, by 0.2 to 0.5 eV, and at 7 of 183 stable charges.", "definitions": "The two parts are nearest neighbours of their kinds of site, and an interstitial lies beside its partner or on an atom beside it. A binding energy is the separate parts' energy less the pair's, so it's positive where they attract. At a fixed charge the parts share it in the cheapest way that their counted states allow, which may leave a hole (h⁺) or an electron (e⁻) to the crystal. At a given Fermi level each has its own stable charge, and electrons come and go at that level. A neutral defect is the lowest of its neutral state and its charged ones with their carriers given to the crystal, at the band's edge or self-trapped. Each charge has the lowest sites, shape and spin that were found for it, so a level may join states on unlike sites. Levels are thermodynamic. Stable charges, structures and unlabelled values are HSE06's. A level at or just beyond an edge is of a localised state, and may lie inside the real gap, above all where HSE06's is too narrow. Another functional's values are for the same charges, from its own valence band, and may lie outside its own gap. They're left out where no such state was obtained in it, or its lowest isn't counted. A state isn't counted if a carrier has over 30% of its weight spread on the far half of the atoms, so shallow, hydrogen-like levels are missing, and such a donor or acceptor shows as charged across the gap. Nor is one in which the host breaks down at an extreme charge, by joining its anions with more holes than the parts bring or by further atoms leaving their sites, though most that have a milder charge's shape do count, as do most pairs with v_O at +2. Such states weren't searched in full. A state's energy is its cell's less the perfect cell's, with its electrons exchanged at the valence band's top and no reservoir for its atoms. Its nearest atoms are in Å from its middle. An atom's moment is the spin in its share of the cell, which can be a neighbour's dangling bond's. A small v is a vacancy.", "notes_with_values_in_HSE06_unless_they_name_another_method": [], "band_gap_eV": {"HSE06": 3.74, "PBE0": 4.47, "r2SCAN": 2.52}, "binding_energies": {"at_fixed_charge": [{"reaction": "F_O(+1) + Sb_Ge(+1) → F_O–Sb_Ge(+2)", "binding_eV": {"HSE06": -0.77, "PBE0": -0.77, "r2SCAN": -0.76, "r2SCAN_in_the_large_cell": -0.72}}, {"reaction": "F_O(+1) + Sb_Ge(+1) + 2 e⁻ → F_O–Sb_Ge(0)", "binding_eV": {"HSE06": 0.07}}], "by_fermi_level_in_HSE06": [{"fermi_level": "the valence band's top", "reaction": "F_O(+1) + Sb_Ge(+1) → F_O–Sb_Ge(+2)", "binding_eV": {"HSE06": -0.77}}, {"fermi_level": "mid-gap", "reaction": "F_O(+1) + Sb_Ge(+1) → F_O–Sb_Ge(+2)", "binding_eV": {"HSE06": -0.77}}, {"fermi_level": "the conduction band's bottom", "reaction": "F_O(+1) + Sb_Ge(+1) + 2 e⁻ → F_O–Sb_Ge(0)", "binding_eV": {"HSE06": 0.07}}], "between_neutral_defects_in_HSE06": {"binding_eV": {"HSE06": 0.07}, "with_their_carriers_in_the_crystal": ["F_O(+1)", "Sb_Ge(+1)"]}, "further_apart_in_r2SCAN": {"charge": 2, "about": "Some pairings beyond nearest neighbours, on the nearest pair's kinds of site, each relaxed once at its spin, with no search. A negative energy means that it's bound more strongly.", "pairings": [{"sites_apart_Å": 3.35, "energy_above_the_nearest_pair_eV": {"r2SCAN": -0.45}}, {"sites_apart_Å": 3.45, "energy_above_the_nearest_pair_eV": {"r2SCAN": -0.53}}, {"sites_apart_Å": 3.93, "energy_above_the_nearest_pair_eV": {"r2SCAN": -0.51}}, {"sites_apart_Å": 4.33, "energy_above_the_nearest_pair_eV": {"r2SCAN": -0.42}}, {"sites_apart_Å": 4.41, "energy_above_the_nearest_pair_eV": {"r2SCAN": -0.55}}]}}, "stable_charges_in_HSE06": [2, 0], "charge_transition_levels": [{"transition": "(+2/0)", "above_valence_band_eV": {"HSE06": 3.32, "PBE0": 3.72, "r2SCAN": 2.43, "r2SCAN_in_the_large_cell": 2.43}, "below_conduction_band_in_HSE06_eV": 0.42}], "levels_of_metastable_charges_between": [{"transition": "(+2/+1)", "above_valence_band_eV": {"HSE06": 3.45, "r2SCAN": 2.5}, "below_conduction_band_in_HSE06_eV": 0.29}, {"transition": "(+1/0)", "above_valence_band_eV": {"HSE06": 3.2, "r2SCAN": 2.37}, "below_conduction_band_in_HSE06_eV": 0.54}], "parts_alone": {"F_O": {"stable_charges_in_HSE06": [1], "charge_transition_levels": []}, "Sb_Ge": {"stable_charges_in_HSE06": [1], "charge_transition_levels": []}}, "states": [{"method": "HSE06", "charge": 2, "stable_for_fermi_levels_eV": [0.0, 3.32], "net_spin_μB": 0, "structure": "One Sb lies on a 6-fold site of Ge, with 5 O at 1.90 to 1.94 Å and 1 F at 2.04 Å. One F lies on a 3-fold site of O, with 1 Sb at 2.04 Å, 2 Ge at 2.06 to 2.10 Å and 7 O at 2.43 to 2.64 Å. Those two atoms are 2.04 Å apart.", "energy_eV": {"HSE06": -2436.354}, "of_which_Kumagai_Oba_correction_eV": 0.748, "nearest_atoms": ["Sb 0.47 -0.47 -0.77", "F -0.47 0.47 0.77", "O 1.30 -1.30 -2.27", "O 1.25 -1.25 0.81", "O 1.76 0.97 -0.69", "O -0.97 -1.76 -0.69", "O -0.46 0.46 -2.20", "Ge 0.48 -0.48 2.32", "Ge -1.95 1.95 0.73", "O -0.95 2.64 2.14", "O -2.64 0.95 2.14"], "next_state_found": {"method": "HSE06", "higher_by_eV": {"HSE06": 0.08}, "net_spin_μB": 0, "structure": "One F lies on a 3-fold site of O, with 1 Sb at 2.03 Å, 2 Ge at 2.06 Å and 5 O at 2.39 to 2.65 Å. One Sb lies on a 6-fold site of Ge, with 5 O at 1.89 to 1.93 Å and 1 F at 2.03 Å. Those two atoms are 2.03 Å apart."}}, {"method": "HSE06", "charge": 1, "stable_for_fermi_levels_eV": null, "net_spin_μB": 1, "structure": "One F lies 0.32 Å from a 3-fold site of O, with 2 Ge at 1.92 to 2.00 Å, 1 Sb at 2.25 Å and 2 O at 2.47 Å. One Sb lies on a 6-fold site of Ge, with 5 O at 1.94 to 2.04 Å and 1 F at 2.25 Å. Those two atoms are 2.25 Å apart. Its largest moments, in μB, are 0.33 on Sb, 0.11 on O, 0.10 on F and 0.10 on O.", "energy_eV": {"HSE06": -2432.909}, "of_which_Kumagai_Oba_correction_eV": 0.252}, {"method": "HSE06", "charge": 0, "stable_for_fermi_levels_eV": [3.32, 3.74], "net_spin_μB": 0, "structure": "One F lies 0.56 Å from a 3-fold site of O, with 2 Ge at 1.87 to 1.96 Å, 1 Sb at 2.36 Å and 3 O at 2.37 to 2.42 Å. One Sb lies on a 6-fold site of Ge, with 5 O at 2.02 to 2.18 Å and 1 F at 2.36 Å. Those two atoms are 2.36 Å apart.", "energy_eV": {"HSE06": -2429.709}, "of_which_Kumagai_Oba_correction_eV": 0, "nearest_atoms": ["F 0.44 -0.45 1.00", "Sb -0.44 0.45 -1.00", "Ge -0.65 0.65 2.05", "Ge 1.78 -1.78 0.50", "O -1.40 1.40 -2.50", "O 0.38 -0.38 -2.69", "O 0.87 2.08 -0.99", "O -2.08 -0.87 -0.99", "O -1.46 1.46 0.64", "O 0.87 -2.58 1.92", "O 2.58 -0.86 1.92", "O 0.27 -0.27 3.41", "O -1.91 -0.78 1.92", "O 0.79 1.91 1.92"]}], "search": {"charges_tried": [-2, -1, 0, 1, 2], "r2SCAN_relaxations_in_the_small_cell": 247, "r2SCAN_relaxations_in_the_main_cell": 20, "HSE06_relaxations": 6}, "host_crystal": {"lattice": "relaxed in r²SCAN", "primitive_cell_Å": ["0.0000 0.0000 2.8698", "4.4105 0.0000 0.0000", "0.0000 4.4105 0.0000"], "atoms_Å": ["Ge 0.0000 0.0000 0.0000", "Ge 2.2052 2.2052 1.4349", "O 1.3496 1.3496 0.0000", "O 3.0609 3.0609 0.0000", "O 0.8556 3.5549 1.4349", "O 3.5549 0.8556 1.4349"], "static_permittivity_in_r2SCAN_xx_yy_zz": [14.1, 14.1, 10.4], "supercells": {"small": {"atoms": 84, "nearest_image_Å": 9.7}, "main": {"atoms": 144, "nearest_image_Å": 12.3, "matrix": [[3, 0, 2], [-3, 2, 0], [-3, 0, 2]], "k_point": [0.23, -0.23, 0.25]}, "large": {"atoms": 360, "nearest_image_Å": 16.4}}}, "run_times": ["search of many r²SCAN relaxations, four at a time, in the small cell, 9 runs (84 atoms): 737 to 1,085 s each on 16 vCPUs (AMD EPYC).", "r²SCAN relaxation, in the main cell, 26 runs: 36 to 268 s each on 8 vCPUs (AMD EPYC, Intel Xeon).", "HSE06 band edges, in the primitive cell (6 atoms): 9 s on 32 vCPUs (AMD EPYC).", "r²SCAN band edges, in the primitive cell, 2 runs (6 atoms): 5 to 11 s each on 32 vCPUs (AMD EPYC).", "HSE06 relaxation, in the main cell, 7 runs: 5 to 11 s each on one H100.", "r²SCAN relaxation, in the large cell, 3 runs: 5 to 7 s each on one H100.", "PBE0 relaxation, in the main cell, 3 runs: 5 to 6 s each on one H100.", "PBE0 band edges, in the primitive cell (6 atoms): 12 s on 32 vCPUs (AMD EPYC)."]}